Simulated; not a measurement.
{"formula": "Al5Sb3Te3", "space_group": "Pmm2", "property": "band gap", "method": {"name": "HSE06, without phonons or spin–orbit coupling, but for the values that name the coupling", "program": "dft", "known_error": "In our tests on 150 semiconductors to which it gave 1 to 4 eV, HSE06 missed the measured gap by 0.3 eV on average, and was up to about 1 eV too narrow in ionic ones."}, "notes": ["The change that spin–orbit coupling makes to the gap is from HSE06 made self-consistent with it.", "In our tests on 16 gaps under 4 eV, HSE06 with the coupling was 0.2 eV narrower than measured on average, and it can be 1 eV narrower in an ionic crystal.", "Coordinates of k are in the reciprocal axes of the conventional cell."], "structure": {"cell": {"a": 4.283, "b": 12.847, "c": 6.114}, "sites": [["Al", "1a", 0, 0, 0], ["Al", "2g", 0, 0.342, 0.0114], ["Al", "2h", 0.5, 0.1699, 0.5034], ["Sb", "1c", 0.5, 0, 0.2555], ["Sb", "2g", 0, 0.1724, 0.7588], ["Te", "1b", 0, 0.5, 0.757], ["Te", "2h", 0.5, 0.3457, 0.2786]], "relaxed_in": "r²SCAN+rVV10", "starting_structure": "a calculated one from the Alexandria database"}, "values": {"band_gap_eV": 1.5, "gap_type": "indirect", "valence_top_at": "Γ", "conduction_bottom_at": "zone-boundary point k = (0, 0.5, 0.5)", "least_direct_gap_eV": 1.57, "least_direct_gap_at": "Γ", "band_gap_with_spin_orbit_eV": 1.43, "least_direct_gap_with_spin_orbit_eV": 1.5}, "ground_state": {"method": "r²SCAN+rVV10", "program": "dft", "energy_above_hull_meV_per_atom": 7, "band_gap_eV": 1.17, "band_gap_with_spin_orbit_eV": 1.13, "magnetic_order": "none"}, "run_times": {"this_property": ["HSE06 single point with band energies, 2 runs (11 atoms): 29 s (64 k-points, bands at 2 k-points) and 34 s (18 k-points, bands at 1 k-point) on 16 vCPUs.", "HSE06+SOC single point with band energies (11 atoms, 18 k-points, bands at 1 k-point): 77 s on 16 vCPUs (AMD EPYC).", "Together these used 37 vCPU-minutes."]}}